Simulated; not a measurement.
{"formula": "Ti2Rh3Zn", "space_group": "P4/mmm", "property": "relaxed structure and formation energy", "method": {"name": "r²SCAN", "program": "dft", "known_error": "On alloys and other crystals with few anions or none in our tests, it missed measured formation enthalpies by 0.05 eV per atom and volumes by 1.5% on average. Its competing phases and elements may have used any of our builds. Put on one zero, their energies agreed within 0.13 meV per atom in nine of ten, but about one magnetic run in fifty ended in another state."}, "notes": ["A learned potential took the relaxation's first steps, and DFT finished it. No distortion of lower symmetry was looked for, except any that an order of spins or orbitals brings, so the crystal may be unstable against one.", "The hull is built from a list of measured and predicted phases of these elements, in the same method. Most of those were relaxed by a learned potential and then loosely by DFT, which in a few left the potential's cell as it was.", "In our tests the cohesive energies of 22 transition metals missed by 0.4 eV per atom on average, and a compound carries its elements' errors in proportion.", "The states at the Fermi level are averaged over about 0.1 eV.", "A label such as Rh1 counts that element's sites, in the structure's order.", "The formation energy is relative to ω-Ti (lower in r²SCAN than its usual form), fcc Rh and hcp Zn.", "Our list of phases has no other structure of this formula, so none was compared."], "values": {"formation_energy_eV_per_atom": -0.807, "energy_above_hull_meV_per_atom": 35, "cohesive_energy_eV_per_atom": 5.33, "band_gap_eV": 0.0, "states_at_fermi_level_per_eV_per_atom": 0.57, "unenhanced_sommerfeld_coefficient_mJ_per_K2_per_mol_of_atoms": 1.34, "density_g_per_cm3": 9.11, "volume_Å3_per_atom": 14.27, "magnetic_order": "none", "dimensions_of_bonding": 3, "is_polar": false, "nearest_neighbours_Å": {"Ti–Rh": 2.59, "Rh–Zn": 2.66}, "neighbours": {"Ti": "8 Rh (4 at 2.59 and 4 at 2.70 Å), 1 Zn at 2.87 Å and 5 Ti (4 at 3.11 and 1 at 3.12 Å)", "Rh1": "8 Ti at 2.70 Å and 6 Rh (2 at 2.93 and 4 at 3.11 Å)", "Rh2": "4 Ti at 2.59 Å, 4 Zn at 2.66 Å and 6 Rh (1 at 2.93, 1 at 3.00 and 4 at 3.11 Å)", "Zn": "8 Rh at 2.66 Å, 2 Ti at 2.87 Å and 4 Zn at 3.11 Å"}, "lowest_mixture_of_other_formulas": [{"formula": "TiRh2Zn", "space_group": "Fm-3m", "share_of_atoms": 0.667, "formation_energy_eV_per_atom": -0.856, "structure_is_from": "the Materials Project"}, {"formula": "TiRh", "space_group": "Cmcm", "share_of_atoms": 0.333, "formation_energy_eV_per_atom": -0.814, "structure_is_by_analogy": true}], "energy_above_that_mixture_meV_per_atom": 35}, "structure": {"cell": {"a": 3.11, "c": 8.852}, "sites": [["Ti", "2g", 0, 0, 0.1762], ["Rh", "1c", 0.5, 0.5, 0], ["Rh", "2h", 0.5, 0.5, 0.3308], ["Zn", "1b", 0, 0, 0.5]], "relaxed_in": "r²SCAN", "before_relaxation": {"source": "a calculated one from the Alexandria database", "space_group": "P4/mmm", "cell": {"a": 3.135, "c": 8.92}, "sites": [["Ti", "2g", 0, 0, 0.1757], ["Rh", "1c", 0.5, 0.5, 0], ["Rh", "2h", 0.5, 0.5, 0.3292], ["Zn", "1b", 0, 0, 0.5]]}}, "notes_on_the_results": {"notes": ["No lower state came from starting with parallel or opposed spins."]}, "run_times": {"relaxation_and_ground_state": ["The learned potential PET-MAD, first guess at the structure, which DFT may not use (6 atoms): 9 s on 4 vCPUs (AMD EPYC).", "r²SCAN single point, 12 runs: from 7 s (6 atoms, 384 k-points, light settings) to 23 s (12 atoms, 200 k-points, spin-polarised, light settings) on 4 vCPUs, summing to 2.4 min.", "r²SCAN relaxation (6 atoms, 432 k-points, 5 steps): 10 s on 4 vCPUs (AMD EPYC).", "r²SCAN single point with band energies (6 atoms, 486 k-points, bands at 234 k-points): 17 s on 4 vCPUs (Intel Xeon).", "Together these used 12 vCPU-minutes."]}}